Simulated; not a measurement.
{"formula": "SnGeTe3", "space_group": "P-31m", "property": "band gap", "method": {"name": "HSE06, without phonons or spin–orbit coupling, but for the values that name the coupling", "program": "dft", "known_error": "In our tests HSE06 closed several narrow gaps, of up to 0.3 eV, and an optical one of 0.75 eV. A zero can also be false where the real crystal has a lower symmetry."}, "notes": ["The calculation keeps the crystal's symmetry, so it could miss a gap that needs orbitals or charges to order, or atoms to pair."], "caution": "The crystal's structure or ground state is in some doubt; see the notes after the results.", "values": {"band_gap_eV": 0.0, "band_gap_with_spin_orbit_eV": 0.0}, "structure": {"cell": {"a": 7.153, "c": 7.173}, "sites": [["Sn", "2c", "1/3", "2/3", 0], ["Ge", "2e", 0, 0, 0.1691], ["Te", "6k", 0.3438, 0, 0.2791]], "relaxed_in": "r²SCAN+rVV10", "starting_structure": "a calculated one from the Alexandria database"}, "ground_state": {"method": "r²SCAN+rVV10", "program": "dft", "energy_above_hull_meV_per_atom": 0, "band_gap_eV": 0.0, "band_gap_with_spin_orbit_eV": 0.0, "magnetic_order": "none"}, "notes_on_the_results": {"notes": ["When HSE06 is made self-consistent with spin–orbit coupling, there is still no gap.", "The remaining notes are on the crystal's structure and ground state.", "Learned potentials relaxed some other structures of this formula and put them higher, and DFT didn't calculate them, so one may still be lower."]}, "run_times": {"this_property": ["HSE06 single point with band energies (10 atoms, 4×4×4 k-mesh, bands at 8 k-points): 2.3 min on 16 vCPUs (AMD EPYC).", "r²SCAN+SOC single point with band energies (10 atoms, 96 k-points, with a search for the band edges over many further k-points): 21 s on 16 vCPUs (AMD EPYC).", "HSE06+SOC single point with band energies (10 atoms, 4×4×4 k-mesh, bands at 3 k-points): 7.2 min on 32 vCPUs (AMD EPYC).", "r²SCAN single point, 2 runs (10 atoms): 8 s (4×4×4 k-mesh) and 16 s (7×7×7 k-mesh) on 4 vCPUs (AMD EPYC).", "r²SCAN single point with band energies (10 atoms, 150 k-points, bands at 106 k-points): 10 s on 16 vCPUs (AMD EPYC).", "Together these used 4.6 vCPU-hours."]}}